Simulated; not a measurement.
{"formula": "Y3Se", "space_group": "P-6m2", "property": "relaxed structure and formation energy", "method": {"name": "r²SCAN+rVV10", "program": "dft", "known_error": "On compounds with a large volume per atom in our tests, it missed measured formation enthalpies by 0.06 eV per atom and volumes by 1.7% on average. Its competing phases and elements may have used any of our builds. Put on one zero, their energies agreed within 0.13 meV per atom in nine of ten, but about one magnetic run in fifty ended in another state."}, "notes": ["A learned potential took the relaxation's first steps, and DFT finished it. No distortion of lower symmetry was looked for, except any that an order of spins or orbitals brings, so the crystal may be unstable against one.", "The hull is built from a list of measured and predicted phases of these elements, in the same method. Most of those were relaxed by a learned potential and then loosely by DFT, which in a few left the potential's cell as it was.", "In our tests the cohesive energies of 22 transition metals missed by 0.4 eV per atom on average, and a compound carries its elements' errors in proportion.", "The states at the Fermi level are averaged over about 0.1 eV.", "A label such as Y1 counts that element's sites, in the structure's order.", "The formation energy is relative to hcp Y (ferromagnetic in r²SCAN+rVV10, unlike the real metal; the moments lower that metal by about 40 meV per Y atom) and trigonal Se.", "r²SCAN+rVV10 can give a metal moments that are too large, or that the real one lacks, and can choose the wrong order."], "caution": "Some of these results are doubtful; see the notes after them.", "structure": {"cell": {"a": 3.741, "c": 9.639}, "sites": [["Y", "1a", 0, 0, 0], ["Y", "2h", "1/3", "2/3", 0.2978], ["Se", "1b", 0, 0, 0.5]], "relaxed_in": "r²SCAN+rVV10", "before_relaxation": {"source": "a calculated one from the Alexandria database", "space_group": "P-6m2", "cell": {"a": 3.748, "c": 9.668}, "sites": [["Y", "1a", 0, 0, 0], ["Y", "2h", "1/3", "2/3", 0.2968], ["Se", "1b", 0, 0, 0.5]]}}, "values": {"formation_energy_eV_per_atom": -0.932, "energy_above_hull_meV_per_atom": 88, "cohesive_energy_eV_per_atom": 4.87, "band_gap_eV": 0.0, "states_at_fermi_level_per_eV_per_atom": 0.64, "unenhanced_sommerfeld_coefficient_mJ_per_K2_per_mol_of_atoms": 1.52, "density_g_per_cm3": 4.91, "volume_Å3_per_atom": 29.2, "magnetic_order": "antiferromagnetic", "kind_of_order_is_decided_in_this_method": false, "net_moment_μB_per_formula_unit": 0.0, "dimensions_of_bonding": 3, "is_polar": false, "nearest_neighbours_Å": {"Y–Se": 2.91, "Y–Y": 3.59}, "neighbours": {"Y1": "12 Y (6 at 3.59 and 6 at 3.74 Å) [anticuboctahedron]", "Y2": "3 Se at 2.91 Å and 9 Y (3 at 3.59 and 6 at 3.74 Å)", "Se": "6 Y at 2.91 Å [SeY₆ trigonal prism]"}, "lowest_mixture_of_other_formulas": [{"formula": "YSe", "space_group": "Fm-3m", "share_of_atoms": 0.5, "formation_energy_eV_per_atom": -2.041, "structure_is_from": "the Materials Project"}, {"formula": "Y", "share_of_atoms": 0.5}], "energy_above_that_mixture_meV_per_atom": 88}, "notes_on_the_results": {"notes": ["Through its 3 Se, Y2 shares a face with 1 Y, and corners with 12 Y (Y–Se–Y 80 to 136°).", "Another structure of this formula, one from Alexandria in space group R-3m, lies 46 meV per atom below the crystal. That structure has a formation energy of −0.978 eV per atom and 29.7 Å³ per atom, and is listed with 4 atoms in its primitive cell. On its own mesh of k-points, that structure's gap is zero in r²SCAN+rVV10 (a full calculation may find another magnetic order, and a gap that differs by about 1 eV).", "The magnetic order is undecided, since the lowest states are too close to rank with confidence."]}, "run_times": {"relaxation_and_ground_state": ["The learned potential PET-MAD, first guess at the structure, which DFT may not use (4 atoms): 9 s on 4 vCPUs (AMD EPYC).", "r²SCAN+rVV10 single point, 5 runs: from 10 s (4 atoms, 400 k-points, light settings) to 29 s (8 atoms, 200 k-points, spin-polarised, light settings) on 4 vCPUs (Intel Xeon), summing to 95 s.", "r²SCAN+rVV10 single point, 3 runs (spin-polarised): from 20 s (8 atoms, 200 k-points, light settings) to 2.2 min (16 atoms, 144 k-points, light settings) on 16 vCPUs (Intel Xeon), summing to 3.1 min.", "r²SCAN+rVV10 relaxation, 3 runs (4 atoms, spin-polarised): from 14 s (400 k-points, 5 steps) to 37 s (2,592 k-points, 4 steps) on 16 vCPUs (Intel Xeon), summing to 73 s.", "r²SCAN+rVV10 single point (8 atoms, 200 k-points, spin-polarised, light settings): 42 s on 16 vCPUs (Intel Xeon).", "r²SCAN+rVV10 single point with band energies (8 atoms, 1,296 k-points, bands at 108 k-points, spin-polarised): 53 s on 16 vCPUs (Intel Xeon).", "Together these used 1.7 vCPU-hours."]}}